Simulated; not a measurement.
{"property": "core-level binding energies and their shifts (XPS)", "surface": "AlN(10-10), with one OH on each top Al and one H on each top N", "species": "MoO2Cl2 (dichlorodioxomolybdenum), adsorbed whole. Its Mo is bonded to 2 O of the surface. It accepts 2 hydrogen bonds.", "structure_from": "r²SCAN+rVV10 in our DFT code relaxed it, after a search with a learned potential. It's the lowest structure found in which the adsorbate stays whole, and its reactions, which may lead lower, weren't searched for. In that functional it lies at -1.59 eV from the clean slab and the free adsorbate.", "series": ["Core levels after adsorption of MoO2Cl2 on AlN(10-10), changing how the surface is ended"], "slab": "The slab was cut from the bulk crystal, with 4 bilayers and the same ending on its back. That and the lowest 2 bilayers are held. The best arrangements from annealing with the learned potential PET-MAD-S were at most 0.01 eV lower in DFT. Here its cell has 48 Al, 48 N, 14 O, 24 H, Mo and 2 Cl in all, on 0.93 nm², which makes 1.08 of the added species per nm². The clean face is metastable, as a rearranged form of a slab of 132 atoms lies about 1.3 eV lower in r²SCAN+rVV10.", "definition": "A binding energy is the energy that takes one electron out of that atom's core shell, with the other electrons relaxed and the nuclei held, as in the main line of an X-ray photoelectron spectrum (XPS). It counts from the clean face's vacuum level, with the substrate's own lines held where they are on the clean face, as spectra are aligned in practice. A measured spectrum counts from the sample's Fermi level, and so lies several eV lower, so it's the distances between the lines here, the substrate's included, that compare with one. A shift is this line less the other, so that a positive one is a higher binding energy. Its initial-state part is the change in the depth of the shell's Kohn–Sham level without a hole, and its final-state part is the rest, which is negative where the hole is better screened. Satellites, multiplets and vibrations are left out.", "method": "Plane-wave PAW DFT in VASP 6.6.1, in r²SCAN, HSE06 and PBEsol, all on that one structure, with a cutoff of 450 eV, real-space projectors, Gaussian smearing of 0.05 eV, the Γ point, and the Coulomb kernel cut off across the vacuum. The PAW files are Al_GW, N_GW, O, H, Mo_sv and Cl_GW. Each energy is the difference of two self-consistent total energies, with and without the hole (ΔSCF). The hole is spherical and has no spin, and the rest of the core is frozen. The runs have no spin. The electron leaves the slab. Our own classical correction turns the thin slab, with a hole in every cell, into a thick solid with one hole. It treats the hole as a charge in a layered dielectric (after Komsa and Pasquarello, Phys. Rev. Lett. 110, 095505, 2013), whose permittivity is the slab's own answer to a field in r²SCAN. With a hole the bands' fillings are held, with few or no empty bands, so VASP's warnings of too few bands and of their order are expected. The energy is minimised until a step gains under 3 meV, or for at most 16 steps (twice, if those still gain over 30), in PBEsol from the ground state's orbitals, and then in each other functional from the last one's. That aims at the state which grows out of the ground state, though where the hole pulls an empty level down, electrons can drift into it. Charges are Bader's, from critic2, and count the hole's own. They're only a rough guide to a shift, since a hole makes its atom's basin swell, and the border between two atoms of one element moves easily. So a species' gain of Bader electrons overstates what the hole draws from the slab, most of all where its atom is bonded to the surface. A bond here is a distance within about 0.4 Å of the sum of two covalent radii.", "scale": "", "known_errors": "Our lab check was on OH, water and small molecules on oxides, half of them on TiO₂. r²SCAN missed 14 measured shifts between two lines of one element in one sample by 0.30 eV on average, or 11% of their mean size (HSE06 by 0.31 eV and PBEsol by 0.29 eV), and by 1.1 at most, and had the right sign in 14 of the 14 of 0.2 eV or more. It missed 4 distances between lines of unlike elements by 0.34 eV on average, or 0.16% (HSE06 by 0.26 eV and PBEsol by 0.53 eV), and by 0.5 at most. That met our own marks. It had no case like this one, with such a species on this sort of substrate, so these values' errors may be larger. A transition metal's own line in a compound is less sure: r²SCAN missed 6 measured shifts of Ti, Cr, Fe and Co between gases by 0.45 eV on average, or 18% (HSE06 by 0.30 eV). The scale of Mo and Al is set in a metallic crystal, and carries over to other materials less well. On such scales r²SCAN's binding energies of gases were off from measurements by -0.1 to +0.1 eV for Sn, -1.2 to -0.3 eV for Ti, -1.1 to -0.3 eV for Cr, +0.3 to +0.4 eV for Fe and +0.2 to +0.9 eV for Co (at most 0.3%), and no other element was tested. A distance between such a line and another element's has that error too, and shifts between like compounds should be surer. On the molecules by which we chose the PAW files, r²SCAN's shifts differed on average from those of all-electron PySCF, whose whole core relaxes, by 0.17 eV for Mo (3%; 4 molecules; 0.04 eV in the final-state part alone), 0.09 eV for Cl (3%; 7 molecules; 0.03 eV in the final-state part alone), 0.03 eV for O (2%; 8 molecules; 0.05 eV in the final-state part alone), 0.15 eV for Al (6%; 6 molecules; 0.09 eV in the final-state part alone) and 0.04 eV for N (1%; 8 molecules; 0.02 eV in the final-state part alone). In tests on a few insulators and semiconductors, a line moved by 0.03 eV on average and 0.16 at most with the holes twice as far apart, at the same coverage (21 holes, in PBEsol); by 0.03 eV on average and 0.10 at most with a thicker slab (9 holes, in PBEsol); by 0.01 eV on average and 0.08 at most with a finer k-mesh (15 holes, in PBEsol); by 0.03 eV on average and 0.13 at most with a cutoff of 600 eV and exact projectors (9 holes, in r²SCAN). Between our thin slabs of one compound, the distance of the substrate's own lines from each other varies by up to about 0.4 eV (0.7 in SrTiO₃). No shift of a surface species from a free molecule was checked against measurements, and such a one also has the error of the face's vacuum level. The lines are for this coverage, and include the field of the species in the other cells. In three PBEsol tests outside metals, a quarter of the coverage moved a line by 0.14 to 0.37 eV, or 14 to 27% of the species' change to the vacuum level. A line also depends on its structure: bonds 0.02 Å shorter moved one molecule's Hf 4f by 0.22 eV.", "substrate": {"about": "Its own lines are of a hole on one atom near the clean slab's middle, which is only 6 Å under its outermost atoms, moved by their initial-state shifts to the mean of that element's atoms there.", "binding_energy_eV": {"Al 2p3/2": {"r²SCAN": 78.35, "HSE06": 78.31, "PBEsol": 78.13}, "N 1s": {"r²SCAN": 401.78, "HSE06": 401.89, "PBEsol": 401.87}}, "electronic_permittivity_in_the_slab's_middle_in_r²SCAN": 4.1, "change_of_the_vacuum_level_from_the_clean_face's_in_r²SCAN_eV": 1.22}, "lines": [{"line": "Mo 3d5/2", "atom": "Mo1", "which_is": "Mo in MoO2Cl2, bonded to 2 O and 2 Cl, and to 2 O of the surface", "atoms_like_it_with_itself": 1, "bond_lengths_ang": {"O": [1.68, 1.68], "Cl": [2.36, 2.42], "surface O": [2.32, 2.32]}, "height_over_the_clean_face's_outermost_heavy_atom_ang": 1.8, "doubt": "Its energy was slow to settle, probably as electrons drifted into a level that the hole pulls down. So every functional's value may include some or all of that transfer, and a measured line may be split, or lie higher. The functionals differ by over 1 eV, which is far more than usual.", "binding_energy_eV": {"r²SCAN": 237.37, "HSE06": 238.04, "PBEsol": 236.81}, "shifts": [{"from": "free MoO2Cl2's Mo bonded to 2 O and 2 Cl", "eV": {"r²SCAN": -2.25, "HSE06": -2.23, "PBEsol": -2.34}, "initial-state_part_in_r²SCAN_eV": -1.04, "final-state_part_in_r²SCAN_eV": -1.21}], "in_r²SCAN": {"bader_charge_without_and_with_the_hole_e": [2.57, 2.29], "species'_gain_of_bader_electrons_with_the_hole": 0.25, "correction_for_the_hole's_images_already_included_eV": 4.15}}, {"line": "Cl 2p3/2", "atom": "Cl2", "which_is": "Cl in MoO2Cl2, bonded to Mo", "atoms_like_it_with_itself": 2, "bond_lengths_ang": {"Mo": [2.36]}, "height_over_the_clean_face's_outermost_heavy_atom_ang": 1.3, "binding_energy_eV": {"r²SCAN": 203.47, "HSE06": 203.48, "PBEsol": 203.46}, "shifts": [{"from": "free MoO2Cl2's Cl bonded to Mo", "eV": {"r²SCAN": -3.07, "HSE06": -3.11, "PBEsol": -3.11}, "initial-state_part_in_r²SCAN_eV": -1.95, "final-state_part_in_r²SCAN_eV": -1.12}], "in_r²SCAN": {"bader_charge_without_and_with_the_hole_e": [-0.57, 0.07], "species'_gain_of_bader_electrons_with_the_hole": 0.13, "correction_for_the_hole's_images_already_included_eV": 4.07}}, {"line": "O 1s", "atom": "O3", "which_is": "O in MoO2Cl2, bonded to Mo", "atoms_like_it_with_itself": 2, "bond_lengths_ang": {"Mo": [1.68]}, "height_over_the_clean_face's_outermost_heavy_atom_ang": 2.8, "binding_energy_eV": {"r²SCAN": 535.76, "HSE06": 535.83, "PBEsol": 535.76}, "shifts": [{"from": "free MoO2Cl2's O bonded to Mo", "eV": {"r²SCAN": -2.63, "HSE06": -2.61, "PBEsol": -2.7}, "initial-state_part_in_r²SCAN_eV": -1.41, "final-state_part_in_r²SCAN_eV": -1.22}], "in_r²SCAN": {"bader_charge_without_and_with_the_hole_e": [-0.74, -0.49], "species'_gain_of_bader_electrons_with_the_hole": 0.19, "correction_for_the_hole's_images_already_included_eV": 4.15}}, {"line": "O 1s", "atom": "O4", "which_is": "surface O bonded to H and Al, and to Mo of the species", "atoms_like_it_with_itself": 2, "bond_lengths_ang": {"H": [0.98], "Al": [1.76], "species Mo": [2.32]}, "hydrogen_bonds": ["donated to O, 2.02 Å from the H"], "height_over_the_clean_face's_outermost_heavy_atom_ang": 0.0, "binding_energy_eV": {"r²SCAN": 536.83, "HSE06": 536.83, "PBEsol": 536.75}, "in_r²SCAN": {"bader_charge_without_and_with_the_hole_e": [-1.47, -0.89], "correction_for_the_hole's_images_already_included_eV": 3.85}}], "agreement_of_the_functionals": {"shifts_whose_sign_they_agree_on": 3, "shifts_whose_sign_they_disagree_on": 0, "their_mean_span": "0.08 eV, or 3% of the shifts' mean size"}, "clean_face's_top_atoms'_binding_energies_in_r²SCAN_eV": ["O bonded to H and Al, 0.0 Å deep: 536.44"], "structure": {"about": "In Å, with z along the outward normal. The atoms with lines are numbered, and the rest of the species and the slab's nearest atoms follow.", "cell_ang": [[10.556, 0.0, 0.0], [-4.685, 8.773, 0.0], [0.0, 0.0, 26.0]], "atoms": ["Mo1 0.00 0.00 0.00", "Cl2 -1.10 2.05 -0.44", "O3 -1.15 -0.68 1.02", "O4 -1.34 -0.72 -1.76", "O 1.20 0.58 1.02", "Cl 1.12 -2.09 -0.50", "H -2.10 -1.18 -1.36", "Al -1.64 -0.23 -3.43", "H -0.32 -2.64 -2.53", "O 1.33 0.71 -1.76", "H 2.36 -1.22 -2.53", "H 2.14 1.09 -1.37", "H 0.03 3.20 -2.52", "H -2.69 1.75 -2.52", "H -1.28 5.29 -1.01", "H -3.69 4.00 -1.01", "O -3.85 -2.10 -1.79", "N 0.00 -0.01 -4.31", "N -2.54 1.43 -3.49", "N -2.73 -1.47 -4.33", "N -0.19 -2.96 -3.50", "N 2.55 -1.49 -3.50", "N 0.21 2.89 -3.49", "O -0.72 5.25 -1.79", "O -3.98 3.51 -1.79", "Al 0.88 -1.67 -4.33", "Al 1.09 1.23 -3.43", "Al -1.86 -3.13 -4.34", "Al -4.36 -1.70 -3.40"]}, "run_times": ["the ground state of a slab in VASP, in PBEsol and then r²SCAN and then HSE06, with its answer to a field (137 atoms): 974 s on 16 vCPUs (AMD EPYC).", "a core hole of a slab in VASP, in PBEsol and then r²SCAN and then HSE06, 4 runs (137 atoms): 460 to 664 s each on 16 vCPUs (AMD EPYC, Intel Xeon)."]}